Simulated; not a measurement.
{"formula": "In2MoO4(TeO3)2", "space_group": "P2_1/c", "property": "point defect", "of": {"defect": "Mo on Te's site", "site": ["Te", "4e", 0.3923, 0.2346, 0.7649]}, "method": {"name": "HSE06 supercell at one k-point, with the atoms held where r²SCAN+rVV10 left them after a search in PBEsol, and corrected for its size", "program": "VASP 6.6.1, with our DFT code for the band gap and the permittivities, and pydefect 0.10.1 for the correction", "known_error": "This sort of defect wasn't checked systematically, but donors' levels deeper than 0.1 eV were 0.3 eV from measured ones on average, and anion vacancies' 0.5 eV."}, "notes": ["Charges from +2 to −4 were calculated, in a supercell of 120 atoms whose images lie 10.7 Å apart. There, at one mean-value k-point, away from Γ, VASP relaxed 30 defect structures with PBEsol, and then, with r²SCAN+rVV10, the best at each charge that the defect held. A relaxation stops, often at its first step in the second functional, once it is predicted to gain under 4 meV more in the first or 8 meV in the second, and that gain is counted. One that runs out of steps may have up to 50 meV left. The size correction (after Kumagai and Oba) uses a static permittivity of 11.9 to 19.5 by axis. Of two sites it is on the one that is lowest at a charge of +2, by 0.64 eV in PBEsol. Its other charges were started only there, and on another site its levels may differ.", "VASP then ran HSE06 on seven of the defect's structures and on the perfect cell, with the atoms held. Those are the states that were stable in r²SCAN or might become so, and the hybrid hasn't tested any other charge. The valence-band top is the perfect cell's highest level, moved by r²SCAN's step from its k-point to the true top, and the gap of 3.9 eV is HSE06's by our DFT code. These values leave out spin–orbit coupling, which hardly changes the ground state's gap.", "Each charge's spin was chosen in PBEsol, at a k-point that splits degenerate levels, so a higher one may be the true one. Only the nearest neighbours are listed, so longer bonds may be left out.", "In such a compound of Mo, HSE06's gap may be too wide as well as too narrow, and the levels' depths err with it.", "The remaining notes are on the crystal's structure and ground state.", "In a wide-gap oxide of Ti, V, Nb, Ta, Mo or W, the gap in r²SCAN+rVV10 is typically 0 to 15% below the measured edge of absorption, by our tests."], "caution": "Some of these results are doubtful; see the notes after them.", "values": {"host_band_gap_eV": 3.92, "stable_charges": null, "transition_levels": [{"charges": "+2/+1", "above_valence_band_eV": 1.98, "below_conduction_band_eV": 1.94}, {"charges": "+1/0", "above_valence_band_eV": 2.67, "below_conduction_band_eV": 1.25}, {"charges": "0/-1", "above_valence_band_eV": 2.99, "below_conduction_band_eV": 0.93}, {"charges": "-1/-3", "above_valence_band_eV": null, "below_conduction_band_eV": null}]}, "structure": {"cell": {"a": 11.97, "b": 5.342, "c": 16.881, "beta": 131.83}, "sites": [["In", "4e", 0.0312, 0.2079, 0.1863], ["In", "4e", 0.1811, 0.7408, 0.1252], ["Mo", "4e", 0.3304, 0.7303, 0.3924], ["Te", "4e", 0.1879, 0.1945, 0.4657], ["Te", "4e", 0.3923, 0.2346, 0.7649], ["O", "4e", 0.0163, 0.1044, 0.9153], ["O", "4e", 0.0824, 0.0486, 0.3256], ["O", "4e", 0.1023, 0.5926, 0.9791], ["O", "4e", 0.189, 0.5306, 0.3732], ["O", "4e", 0.2067, 0.0759, 0.7186], ["O", "4e", 0.2549, 0.5686, 0.779], ["O", "4e", 0.2757, 0.0848, 0.134], ["O", "4e", 0.393, 0.5825, 0.9989], ["O", "4e", 0.3973, 0.5571, 0.2021], ["O", "4e", 0.48, 0.5783, 0.418]], "relaxed_in": "r²SCAN+rVV10", "starting_structure": "a measured one from the Crystallography Open Database"}, "ground_state": {"method": "r²SCAN+rVV10", "program": "our DFT code", "energy_above_hull_meV_per_atom": 0, "magnetic_order": "none"}, "notes_on_the_results": {"notes": ["The study in r²SCAN has these doubts. The closed shell at a charge of −2 came out unstable beside a stable open one, from whose structure it wasn't started. So a lower form or spin of it may have been missed, and its energy and levels aren't settled. The hybrid ran only on its structures, so a level beside a charge of −2 isn't settled here either.", "As the Fermi level rises through the gap, the defect's charge seems to go from +2 to +1, then 0, then −1, then −3. (+2/+1) lies 1.98 eV above the valence-band top and 1.94 eV below the conduction-band bottom. (+1/0) lies 2.67 eV above the valence-band top and 1.25 eV below the conduction-band bottom. (0/−1) lies 2.99 eV above the valence-band top and 0.93 eV below the conduction-band bottom. (−1/−3) isn't settled, and came out 3.91 eV above the valence-band top and 0.01 eV below the conduction-band bottom. It takes more than one electron at once (negative U), and there the charge −2 lies 1.54 eV higher.", "Counting from the valence-band top, the study from r²SCAN+rVV10's energies, in the same gap, has (+2/+1) at 2.18 eV; (+1/0) at 2.70 eV; (0/−1) at 2.96 eV; (−1/−3) at 3.81 eV. Not all of that study's levels are settled.", "At a charge of +2, it has 5 O at 1.73 to 2.10 Å, where Te had 3 O at 1.91 to 1.99 Å, and one O atom has moved 0.9 Å towards the defect's site. At a charge of +1, with one unpaired electron and 84% of the atoms' spin on one Mo, it has 4 O at 1.79 to 2.09 Å, where Te had 3 O at 1.91 to 1.99 Å, and one O atom has moved 0.8 Å towards the defect's site. At a charge of 0, with two unpaired electrons and 90% of the atoms' spin on one Mo, it has 5 O at 1.87 to 2.24 Å, where Te had 3 O at 1.91 to 1.99 Å. At a charge of −1, with three unpaired electrons and 93% of the atoms' spin on one Mo, it has 6 O at 2.04 to 2.28 Å, where Te had 4 O at 1.91 to 2.45 Å. At a charge of −3, with one unpaired electron and 92% of the atoms' spin on four Mo, it has 7 O at 2.04 to 2.33 Å, where Te had 4 O at 1.91 to 2.45 Å, and lies 0.3 Å off the site, and 2 O atoms have moved 0.8 to 0.9 Å off their sites.", "At a charge of −3, HSE06 leaves a force of 1.3 eV/Å, net of any in the perfect cell, on an atom, so that state might gain up to some tenths of an eV by relaxing.", "Where Mo has a partly filled d or f shell, its levels are less sure, since its structures and spins are r²SCAN's, and a hybrid too can misplace such a shell. That near the conduction-band bottom, and at so high a charge, (−1/−3) may not lie in the gap at all, given the error of the correction for the cell's size."]}, "run_times": {"this_property": ["Our DFT code, r²SCAN single point, 2 runs (60 atoms): 42 s (60 k-points) and 2.1 min (12 k-points) on 16 vCPUs (Intel Xeon).", "Our DFT code, r²SCAN single point with band energies, 4 runs (60 atoms): from 67 s (12 k-points, bands at 37 k-points) to 91 s (12 k-points, bands at 20 k-points) on 16 vCPUs (Intel Xeon), summing to 5.1 min.", "Our DFT code, HSE06 single point with band energies (60 atoms, 8 k-points, bands at 1 k-point): 3.9 min on 32 vCPUs (Intel Xeon).", "Our DFT code, r²SCAN DFPT Γ-point phonons, permittivity and Born charges with their ground state (60 atoms, 12 k-points, 144-point k-mesh for the field's response in a reduced basis): 2.1 h on 32 vCPUs (Intel Xeon).", "pydefect, finite-size charge corrections, 37 runs: 2 to 4 s each on 4 vCPUs, summing to 89 s.", "Its runs, timed or not, include those on the perfect crystal, and the semilocal search for the defect's structures."]}}